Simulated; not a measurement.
{"property": "core-level binding energies and their shifts (XPS)", "surface": "AlN(0001), with NH₂ on three in four of the top Al atoms and NH₃ on the rest", "species": "BF3 (boron trifluoride), adsorbed whole. Its B is bonded to 1 N of the surface. It accepts 4 hydrogen bonds.", "structure_from": "r²SCAN+rVV10 in our DFT code relaxed it, after a search with a learned potential. It's the lowest structure found in which the adsorbate stays whole, and its reactions, which may lead lower, weren't searched for. In that functional it lies at -1.20 eV from the clean slab and the free adsorbate.", "series": ["Core levels after adsorption of the compounds MF3 on AlN(0001), with NH₂ on three in four of the top Al atoms and NH₃ on the rest, changing the central atom M", "Core levels after adsorption of BF3 on NHx-ended nitrides, changing the nitride"], "slab": "The slab was cut from the bulk crystal, with 4 bilayers, and H on three in four of the back's N atoms, which fills its bands. The lowest 2 bilayers and those H are held. The best arrangements from annealing with the learned potential PET-MAD-S were at most 0.01 eV lower in DFT. Here its cell has 60 N, 48 Al, 36 H, B and 3 F in all, on 1.00 nm², which makes 1.00 of the added species per nm². The slab is undoped, so the field of the crystal's spontaneous polarisation isn't screened by carriers. Its lowest empty level lies at its back, which narrows its gap and can take an adsorbate's electron.", "definition": "A binding energy is the energy that takes one electron out of that atom's core shell, with the other electrons relaxed and the nuclei held, as in the main line of an X-ray photoelectron spectrum (XPS). It counts from the clean face's vacuum level, with the substrate's own lines held where they are on the clean face, as spectra are aligned in practice. A measured spectrum counts from the sample's Fermi level, and so lies several eV lower, so it's the distances between the lines here, the substrate's included, that compare with one. A shift is this line less the other, so that a positive one is a higher binding energy. Its initial-state part is the change in the depth of the shell's Kohn–Sham level without a hole, and its final-state part is the rest, which is negative where the hole is better screened. Satellites, multiplets and vibrations are left out.", "method": "Plane-wave PAW DFT in VASP 6.6.1, in r²SCAN, HSE06 and PBEsol, all on that one structure, with a cutoff of 450 eV, real-space projectors, Gaussian smearing of 0.05 eV, the Γ point, and the Coulomb kernel cut off across the vacuum. The PAW files are N_GW, Al_GW, H, B and F. Each energy is the difference of two self-consistent total energies, with and without the hole (ΔSCF). The hole is spherical and has no spin, and the rest of the core is frozen. The runs have no spin. The electron leaves the slab. Our own classical correction turns the thin slab, with a hole in every cell, into a thick solid with one hole. It treats the hole as a charge in a layered dielectric (after Komsa and Pasquarello, Phys. Rev. Lett. 110, 095505, 2013), whose permittivity is the slab's own answer to a field in r²SCAN. With a hole the bands' fillings are held, with few or no empty bands, so VASP's warnings of too few bands and of their order are expected. The energy is minimised until a step gains under 3 meV, or for at most 16 steps (twice, if those still gain over 30), in PBEsol from the ground state's orbitals, and then in each other functional from the last one's. That aims at the state which grows out of the ground state, though where the hole pulls an empty level down, electrons can drift into it. Charges are Bader's, from critic2, and count the hole's own. They're only a rough guide to a shift, since a hole makes its atom's basin swell, and the border between two atoms of one element moves easily. So a species' gain of Bader electrons overstates what the hole draws from the slab, most of all where its atom is bonded to the surface. A bond here is a distance within about 0.4 Å of the sum of two covalent radii.", "scale": "The calculation gives only differences, so each functional is made to match one measured line of each element, which no shift depends on: B 1s at 199.98 eV in BCl3 gas (as given by Beach, 1985); F 1s at 694.31 eV in HF gas (as given by Beach, 1985); N 1s at 405.52 eV in NH3 gas (as given by Jana and Herbert, 2023); Al 2p3/2 at 72.7 eV from the Fermi level in aluminium (as given by Preobrajenski et al., 2021), with HSE06 made to match r²SCAN on AlCl3 gas instead. ", "known_errors": "Our lab check was on OH, water and small molecules on oxides, half of them on TiO₂. r²SCAN missed 14 measured shifts between two lines of one element in one sample by 0.30 eV on average, or 11% of their mean size (HSE06 by 0.31 eV and PBEsol by 0.29 eV), and by 1.1 at most, and had the right sign in 14 of the 14 of 0.2 eV or more. It missed 4 distances between lines of unlike elements by 0.34 eV on average, or 0.16% (HSE06 by 0.26 eV and PBEsol by 0.53 eV), and by 0.5 at most. That met our own marks. It had no case like this one, with such a species on this sort of substrate, so these values' errors may be larger. The scale of Al is set in a metallic crystal, and carries over to other materials less well. On such scales r²SCAN's binding energies of gases were off from measurements by -0.1 to +0.1 eV for Sn, -1.2 to -0.3 eV for Ti, -1.1 to -0.3 eV for Cr, +0.3 to +0.4 eV for Fe and +0.2 to +0.9 eV for Co (at most 0.3%), and no other element was tested. A distance between such a line and another element's has that error too, and shifts between like compounds should be surer. On the molecules by which we chose the PAW files, r²SCAN's shifts differed on average from those of all-electron PySCF, whose whole core relaxes, by 0.10 eV for B (3%; 5 molecules; 0.12 eV in the final-state part alone), 0.03 eV for F (3%; 8 molecules; 0.01 eV in the final-state part alone), 0.04 eV for N (1%; 8 molecules; 0.02 eV in the final-state part alone) and 0.15 eV for Al (6%; 6 molecules; 0.09 eV in the final-state part alone). In tests on a few insulators and semiconductors, a line moved by 0.03 eV on average and 0.16 at most with the holes twice as far apart, at the same coverage (21 holes, in PBEsol); by 0.03 eV on average and 0.10 at most with a thicker slab (9 holes, in PBEsol); by 0.01 eV on average and 0.08 at most with a finer k-mesh (15 holes, in PBEsol); by 0.03 eV on average and 0.13 at most with a cutoff of 600 eV and exact projectors (9 holes, in r²SCAN). Between our thin slabs of one compound, the distance of the substrate's own lines from each other varies by up to about 0.4 eV (0.7 in SrTiO₃). No shift of a surface species from a free molecule was checked against measurements, and such a one also has the error of the face's vacuum level. The lines are for this coverage, and include the field of the species in the other cells. In three PBEsol tests outside metals, a quarter of the coverage moved a line by 0.14 to 0.37 eV, or 14 to 27% of the species' change to the vacuum level. A line also depends on its structure: bonds 0.02 Å shorter moved one molecule's Hf 4f by 0.22 eV.", "substrate": {"about": "Its own lines are of a hole on one atom near the clean slab's middle, which is only 6 Å under its outermost atoms, moved by their initial-state shifts to the mean of that element's atoms there.", "doubt": "This polar slab has a field of its own, which tilted the inner levels by about 0.38 eV a bilayer in a PBEsol test of one ending. That lowers the top's lines against the substrate's own by roughly 0.55 eV, which isn't taken out, and can be most of a shift.", "binding_energy_eV": {"Al 2p3/2": {"r²SCAN": 77.44, "HSE06": 77.35, "PBEsol": 77.28}, "N 1s": {"r²SCAN": 400.7, "HSE06": 400.76, "PBEsol": 400.84}}, "standard_deviation_of_those_atoms'_levels_in_r²SCAN_eV": {"Al": 0.2, "N": 0.01}, "electronic_permittivity_in_the_slab's_middle_in_r²SCAN": 4.3, "change_of_the_vacuum_level_from_the_clean_face's_in_r²SCAN_eV": 1.43}, "lines": [{"line": "B 1s", "atom": "B1", "which_is": "B in BF3, bonded to 3 F, and to N of the surface", "atoms_like_it_with_itself": 1, "bond_lengths_ang": {"F": [1.39, 1.39, 1.39], "surface N": [1.61]}, "height_over_the_clean_face's_outermost_heavy_atom_ang": 1.6, "binding_energy_eV": {"r²SCAN": 197.61, "HSE06": 197.49, "PBEsol": 197.56}, "shifts": [{"from": "free BF3's B bonded to 3 F", "eV": {"r²SCAN": -5.3, "HSE06": -5.37, "PBEsol": -5.18}, "initial-state_part_in_r²SCAN_eV": -2.71, "final-state_part_in_r²SCAN_eV": -2.59}], "in_r²SCAN": {"bader_charge_without_and_with_the_hole_e": [2.43, 2.11], "species'_gain_of_bader_electrons_with_the_hole": 0.62, "correction_for_the_hole's_images_already_included_eV": 3.6}}, {"line": "F 1s", "atom": "F2", "which_is": "F in BF3, bonded to B", "atoms_like_it_with_itself": 3, "bond_lengths_ang": {"B": [1.39]}, "hydrogen_bonds": ["accepted from N, 2.08 Å from the H", "accepted from N, 1.89 Å from the H"], "height_over_the_clean_face's_outermost_heavy_atom_ang": 2.0, "binding_energy_eV": {"r²SCAN": 689.82, "HSE06": 689.76, "PBEsol": 689.86}, "shifts": [{"from": "free BF3's F bonded to B", "eV": {"r²SCAN": -4.98, "HSE06": -5.05, "PBEsol": -4.92}, "initial-state_part_in_r²SCAN_eV": -3.08, "final-state_part_in_r²SCAN_eV": -1.9}], "in_r²SCAN": {"bader_charge_without_and_with_the_hole_e": [-0.85, -0.02], "species'_gain_of_bader_electrons_with_the_hole": 0.14, "range_of_the_like_atoms'_initial-state_shifts_from_this_one_eV": [-0.27, 0.12], "correction_for_the_hole's_images_already_included_eV": 3.67}}, {"line": "N 1s", "atom": "N3", "which_is": "surface N bonded to 2 H and Al, and to B of the species", "atoms_like_it_with_itself": 1, "bond_lengths_ang": {"H": [1.02, 1.06], "Al": [1.95], "species B": [1.61]}, "hydrogen_bonds": ["donated to N, 1.80 Å from the H", "donated to N, 2.03 Å from the H"], "height_over_the_clean_face's_outermost_heavy_atom_ang": 0.1, "binding_energy_eV": {"r²SCAN": 402.52, "HSE06": 402.59, "PBEsol": 402.52}, "shifts": [{"from": "the substrate's own line", "eV": {"r²SCAN": 1.82, "HSE06": 1.83, "PBEsol": 1.67}, "initial-state_part_in_r²SCAN_eV": 0.83, "final-state_part_in_r²SCAN_eV": 0.99}], "in_r²SCAN": {"bader_charge_without_and_with_the_hole_e": [-1.74, -1.5], "correction_for_the_hole's_images_already_included_eV": 3.34}}], "agreement_of_the_functionals": {"shifts_whose_sign_they_agree_on": 3, "shifts_whose_sign_they_disagree_on": 0, "their_mean_span": "0.16 eV, or 4% of the shifts' mean size"}, "clean_face's_top_atoms'_binding_energies_in_r²SCAN_eV": ["N bonded to 2 H and Al, 0.0 Å deep: 401.50", "N bonded to 3 H and Al, 0.0 Å deep: 403.39", "N bonded to 4 Al, 2.5 Å deep: 400.50"], "structure": {"about": "In Å, with z along the outward normal. The atoms with lines are numbered, and the rest of the species and the slab's nearest atoms follow.", "cell_ang": [[10.752, 0.0, 0.0], [-5.376, 9.311, 0.0], [0.0, 0.0, 24.0]], "atoms": ["B1 0.00 0.00 0.00", "F2 0.79 -1.08 0.40", "N3 -0.31 -0.12 -1.58", "F -1.24 -0.04 0.63", "F 0.65 1.20 0.28", "H -0.56 -1.11 -1.59", "H -1.23 0.38 -1.59", "H 1.85 1.33 -1.13", "H 1.95 -1.46 -1.04", "Al -0.02 0.05 -3.50", "H 0.44 -2.58 -1.00", "H -0.36 2.30 -1.19", "H -2.77 -0.87 -1.05", "H 0.69 3.48 -1.16", "H -2.06 -2.32 -1.33", "N 2.67 1.67 -1.64", "N -2.68 1.45 -1.67", "N -0.13 3.17 -1.66", "N 2.74 -1.60 -1.65", "H -2.29 2.11 -1.01", "N -0.93 -1.50 -4.10", "N -2.83 -1.71 -1.62", "N -0.14 -3.10 -1.65", "H -3.45 0.97 -1.22", "H 2.76 2.68 -1.40", "N -0.93 1.59 -4.10", "H 3.46 -0.97 -1.30", "H 3.48 1.13 -1.31", "N 1.75 0.05 -4.11"]}, "run_times": ["the ground state of a slab in VASP, in PBEsol and then r²SCAN and then HSE06, with its answer to a field (148 atoms): 793 s on 16 vCPUs (AMD EPYC).", "a core hole of a slab in VASP, in PBEsol and then r²SCAN and then HSE06, 3 runs (148 atoms): 375 to 663 s each on 16 vCPUs (AMD EPYC)."]}